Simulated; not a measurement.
{"formula": "La2AgGa4Al3", "space_group": "P-4m2", "property": "electric field gradients and quadrupole couplings", "method": {"name": "r²SCAN", "program": "dft", "known_error": "In our tests on 74 crystals, 83 quadrupole couplings of various elements lay typically 10% from the measured ones, and within 25% four times in five, though small ones can be far off."}, "notes": ["The gradients are for atoms at rest. Vzz is the tensor's principal value of largest size. A coupling is the size of eQVzz/h, for the isotope's tabulated quadrupole moment Q (Stone, IAEA, INDC(NDS)-0833, 2021). A site's number counts its element's sites in the structure's order."], "caution": "Some of these results are doubtful; see the notes after them.", "structure": {"cell": {"a": 4.383, "c": 10.713}, "sites": [["La", "2g", 0, 0.5, 0.2545], ["Ag", "1a", 0, 0, 0], ["Ga", "1c", 0.5, 0.5, 0.5], ["Ga", "1d", 0, 0, 0.5], ["Ga", "2g", 0, 0.5, 0.8629], ["Al", "1b", 0.5, 0.5, 0], ["Al", "2g", 0, 0.5, 0.6305]], "relaxed_in": "r²SCAN", "starting_structure": "a calculated one from the Alexandria database"}, "values": {"sites": {"La": {"Vzz_1e21_V_per_m2": 3.88, "asymmetry": 0.65, "isotope": "139La", "quadrupole_coupling_size_MHz": 19.3, "highest_NQR_line_MHz": 3.95}, "Ag": {"Vzz_1e21_V_per_m2": -4.67, "asymmetry": 0.0}, "Ga1": {"Vzz_1e21_V_per_m2": -6.95, "asymmetry": 0.0, "isotope": "69Ga", "quadrupole_coupling_size_MHz": 28.7, "highest_NQR_line_MHz": 14.4}, "Ga2": {"Vzz_1e21_V_per_m2": -7.45, "asymmetry": 0.0, "isotope": "69Ga", "quadrupole_coupling_size_MHz": 30.8, "highest_NQR_line_MHz": 15.4}, "Ga3": {"Vzz_1e21_V_per_m2": -1.17, "asymmetry": 0.49, "isotope": "69Ga", "quadrupole_coupling_size_MHz": 4.83, "highest_NQR_line_MHz": 2.51}, "Al1": {"Vzz_1e21_V_per_m2": -1.48, "asymmetry": 0.0, "Vzz_axis": "along c", "isotope": "27Al", "quadrupole_coupling_size_MHz": 5.23, "highest_NQR_line_MHz": 1.57}, "Al2": {"Vzz_1e21_V_per_m2": -0.41, "asymmetry": 0.68, "Vzz_axis": "along c (towards a neighbouring Ga)", "isotope": "27Al", "quadrupole_coupling_size_MHz": 1.46, "highest_NQR_line_MHz": 0.408}}}, "ground_state": {"method": "r²SCAN", "program": "dft", "energy_above_hull_meV_per_atom": 30, "magnetic_order": "none"}, "notes_on_the_results": {"notes": ["By Löwdin's projections, Al1's p orbital along the axis of Vzz holds 0.75 electrons, and the two across it 0.71 each on average; Al2's p orbital along the axis of Vzz holds 0.71 electrons, and the two across it 0.71 each on average. These counts move charge from anions to cations, so they compare only between sites with like neighbours, and to about 0.03 electron. In our tests an imbalance of under 0.2 electron followed the gradient poorly.", "At La, Ag, Ga1, Ga2 and Ga3, a coarser mesh of k-points may change the gradient by up to a quarter, or by 0.04 × 10²¹ V/m² where it is small."]}, "run_times": {"this_property": ["r²SCAN single point with electric field gradients, 2 runs (10 atoms): 13 s (968 k-points) and 23 s (1,960 k-points) on 16 vCPUs (AMD EPYC).", "r²SCAN single point (10 atoms, 432 k-points): 24 s on 4 vCPUs (AMD EPYC).", "Together these used 11 vCPU-minutes."]}}